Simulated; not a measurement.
{"formula": "SbP2O6F", "space_group": "C2/c", "property": "orbital make-up of the electronic states", "method": {"name": "r²SCAN, with Löwdin's projections of the states", "program": "our DFT code", "known_error": "In our tests on 61 crystals, our DFT code and VASP agreed within 0.05 eV on a centre and 1 point on a share nine times in ten, but another choice of orbitals often changes a share by 10 to 60% of itself, and typically moves a centre by 0.1 eV, or by 0.3 for an early metal's d and 0.7 for a metal's p."}, "notes": ["Our DFT code projects the states on free atoms' orbitals, made orthogonal by Löwdin's method, and our own script averages over energy, so counts and shares are approximate.", "A shell's centre is the mean energy of the middle 80% of its filled states, over all its element's atoms, and its marks are the means around their 10% and 90% points. Its count includes its share of the bonds, so a formally empty shell has one too.", "Energies are from the valence-band top, and states are counted down to −12 eV, or −17 for Sb 5s. A shell may have gaps between its marks, so its centre is a mean and needn't be a level. Weight in a distant band can pull a mark far out, and the centre too.", "The shares of the highest filled and the lowest empty state are means over any states that are degenerate with them. Those within 0.3 eV can differ, since a flatter band nearby can outweigh that state.", "The rest of the states lies in shells that aren't named, such as most elements' outer s, or in no orbital, as between the atoms.", "These states are calculated without spin–orbit coupling, which would split Sb 5p.", "The remaining notes are on the crystal's structure and ground state.", "The gap in r²SCAN is typically 20 to 30% too narrow, by our tests."], "caution": "Some of these results are doubtful; see the notes after them.", "structure": {"cell": {"a": 13.266, "b": 11.79, "c": 4.379, "beta": 116.12}, "sites": [["Sb", "4e", 0, 0.2394, 0.25], ["P", "8f", 0.2348, 0.0802, 0.5316], ["O", "8f", 0.1121, 0.1094, 0.4162], ["O", "8f", 0.1782, 0.3378, 0.265], ["O", "8f", 0.2485, 0.4583, 0.7903], ["F", "4e", 0, 0.7906, 0.25]], "relaxed_in": "r²SCAN", "starting_structure": "a calculated one from the Alexandria database"}, "values": {"filled_shells": {"Sb 5s": {"electrons_per_atom": 1.7, "centre_eV": -5.45, "lower_mark_eV": -10.3, "upper_mark_eV": -0.3}, "Sb 5p": {"electrons_per_atom": 1.2, "centre_eV": -4.59, "lower_mark_eV": -7.3, "upper_mark_eV": -0.9}, "P 3p": {"electrons_per_atom": 1.1, "centre_eV": -6.38, "lower_mark_eV": -10.4, "upper_mark_eV": -2.3}, "O 2p": {"electrons_per_atom": 5.0, "centre_eV": -3.69, "lower_mark_eV": -8.4, "upper_mark_eV": -1.2}, "F 2p": {"electrons_per_atom": 5.6, "centre_eV": -3.25, "lower_mark_eV": -5.7, "upper_mark_eV": -1.9}}, "shares_within_0.3_eV_of_the_valence_band_top_percent": {"O 2p": 46, "Sb 5s": 25, "F 2p": 15, "Sb 5p": 10, "P 3p": 2, "the rest": 3}, "shares_within_0.3_eV_of_the_conduction_band_bottom_percent": {"Sb 5p": 78, "O 2p": 6, "F 2p": 3, "P 3p": 1, "the rest": 12}, "shares_of_the_highest_filled_state_percent": {"O 2p": 47, "Sb 5s": 24, "F 2p": 15, "Sb 5p": 9, "P 3p": 2, "the rest": 3}, "shares_of_the_lowest_empty_state_percent": {"Sb 5p": 79, "O 2p": 6, "F 2p": 2, "P 3p": 1, "the rest": 12}}, "ground_state": {"method": "r²SCAN", "program": "our DFT code", "energy_above_hull_meV_per_atom": 41, "magnetic_order": "none"}, "notes_on_the_results": {"notes": ["What a shell has below the lowest energy that is counted, as in the 2s bands of N, O and F, is left out, so its count can be short. That limit may run through a band here, so the marks and centres of P 3p may depend on it.", "The remaining notes are on the crystal's structure and ground state.", "The crystal's relaxation moved far from the starting structure."]}, "run_times": {"this_property": ["Our DFT code, r²SCAN single point with density of states (20 atoms, 54 k-points, 637-point k-mesh for the density of states): 30 s on 16 vCPUs (AMD EPYC)."]}}